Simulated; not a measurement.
{"material": "amorphous SiO₂/largely crystalline HfO₂ with an oxide layer of 75% C and 25% Dy", "family": "dipole layers between amorphous silica and largely crystalline hafnia", "design": {"dopant": "Dy", "codopant": "C", "share": 75}, "added_cations_1e14_per_cm2": {"C": 5.44, "Dy": 1.81}, "method": "Learned potentials made this structure. NEP89 quenched the two films, and PET-MAD relaxed them, and then, with every mass set to 25 u, melted the middle of the stack at 5000 K, held it at 3200 K for 4.5 ps, cooled it to 1400 K in 9 ps and then to 100 K, and relaxed it. r²SCAN in our DFT code at 500 eV (PAW, Γ point, dipole correction) then relaxed it for up to 12 steps, towards 0.12 eV/Å. Atoms tagged 0 stayed where the potentials put them, and those tagged 2 moved as one body. The undoped stacks' and crystalline oxides' values were calculated beforehand in our DFT code, with the same PAW files. A threshold shift is the vacuum step of a blank, which is the same stack with a layer of HfO₂, less this stack's. The learned potential is poor for open 4f shells, so it melted Y in place of Dy, and only the DFT relaxation tells the two apart. There Dy is trivalent, with its 4f electrons held in the core, so their levels are left out of the gap. In trials with C alone, no chain of bonds joined the silica to the hafnia in 12 of 16 cells. The shift of such a cell is that of two separate faces with the oxide between them, and not of a bonded gate stack. About half of the carbon was free CO₂.", "check_against_measurements": "This method missed its check: for six elements, differences between mean shifts were 0.32 V off, where 0.25 was allowed and predicting no change gives 0.44. That supports a large change's direction, and not its size. The other quantities are unchecked. No measured shift was compared for C. Measured with Dy alone, in other stacks: about −0.25 V from a 1 nm cap, of which an unknown share reached the interface (Van Elshocht et al., Journal of Vacuum Science and Technology B 27, 209, 2009).", "limits": "There is no silicon channel, gate metal or fixed charge, and the layer was put at the interface by hand. The potentials have no explicit long-range electrostatics. PET-MAD's energies favour large dipoles more than r²SCAN's do, so it probably exaggerates differences between layers. The slab's free faces can set its gap. The melt's height is fixed by an assumed volume for each oxide, which the added thickness mostly repeats.", "note": "This is one small glass. Its step scatters from glass to glass by 0.6 to 1.2 V, depending on the layer, so only the mean of many is a prediction. A state's shares are as our DFT code divides it among the atoms, and another division would give other shares.", "caution": "Some of these results are doubtful; see the notes after them.", "zero_of_the_shifts": "The blank only adds HfO₂ to HfO₂, which should shift nothing, yet its vacuum step lies 0.26 ± 0.05 V from that of the stack with no layer, for an unknown cause. So the zero of these shifts is unsure by about that much, and those from the blank were mostly more negative than the measured ones.", "r2SCAN": {"vacuum_step_hafnia_less_silica_eV": -1.732, "slab_gap_eV": 4.17, "highest_filled_state_shares": {"O": 0.94, "Si": 0.0, "Hf": 0.05, "Dy": 0.0, "C": 0.0}, "lowest_empty_state_shares": {"O": 0.44, "Si": 0.0, "Hf": 0.56, "Dy": 0.0, "C": 0.0}, "threshold_shift_V": 0.733, "largest_force_left_eV_per_angstrom": 0.542, "dopants": {"C": {"effective_coordination_number": 2.29, "oxygen_bond_angstrom": 1.2, "share_of_its_oxygens_on_Si": 0.07, "share_of_its_oxygens_on_Hf": 0.36}, "Dy": {"effective_coordination_number": 5.52, "oxygen_bond_angstrom": 2.279, "share_of_its_oxygens_on_Si": 0.0, "share_of_its_oxygens_on_Hf": 0.82}}, "Si_O_Si_bridges": 46, "oxygens_on_one_Si": 4, "O_O_bonds": 0}, "structure_from_the_learned_potentials": {"cell_angstrom": [10.5, 10.5, 30.0], "elements": "O O Si Si Si Si O Si O O O Si O O O O O O O O Si Si Si Si O O O O O O O Si O O O O O O Si O Si O O O Si Si Si Si O O Si Si Si O O O Si O O O O O O Si Si Si O O O O O O Hf O O O Hf O Hf O O Hf Hf O Hf O O O O Hf O Hf Hf O O O O O O O O O O O O O O O O Hf O O Hf Hf O Hf O O O O Hf Hf Hf O Hf Hf Hf Hf O O O O O O Hf O O O O Hf Hf O O Hf Dy O O O O O C C O O O C C O O O O O C Dy O C O", "tags": "01000011111001110101001001000010001001101101101111101111101100010011000011211122222122212221112211222121211111121222211212121221121122211211212111111111111111111111111", "positions_angstrom": [[1.488, 1.186, 6.893], [3.705, 1.345, 9.99], [5.208, 3.607, 6.237], [2.001, 6.512, 8.458], [0.108, 1.765, 7.588], [2.524, 10.424, 6.667], [0.052, 3.57, 11.047], [7.879, 0.74, 11.967], [3.38, 2.832, 12.054], [3.767, 0.104, 12.205], [6.748, 1.94, 12.054], [10.142, 4.735, 7.887], [2.964, 9.984, 8.186], [9.442, 8.6, 10.484], [4.706, 9.151, 9.681], [7.434, 2.43, 15.177], [0.076, 7.246, 5.094], [8.832, 7.633, 12.874], [6.92, 10.474, 6.106], [5.152, 8.091, 11.885], [5.449, 0.636, 6.44], [6.545, 5.991, 6.379], [3.856, 4.252, 12.629], [3.738, 6.014, 6.102], [5.057, 3.62, 7.854], [6.181, 3.646, 10.017], [7.717, 6.801, 5.623], [5.443, 2.107, 5.76], [2.614, 6.814, 5.269], [1.752, 9.341, 5.735], [2.282, 7.001, 9.959], [5.653, 4.68, 8.917], [9.348, 0.839, 7.078], [1.266, 7.563, 7.462], [6.972, 7.805, 10.027], [9.539, 5.99, 7.067], [3.376, 6.123, 7.687], [2.684, 8.232, 12.276], [9.259, 4.491, 10.639], [9.103, 8.836, 6.208], [4.029, 9.033, 12.63], [0.17, 1.66, 9.204], [10.342, 3.314, 7.107], [9.334, 1.333, 11.548], [6.592, 3.489, 11.58], [9.23, 7.217, 6.023], [3.061, 1.359, 11.489], [5.376, 7.724, 10.292], [5.474, 4.3, 12.437], [9.07, 4.26, 9.035], [0.126, 1.95, 10.807], [4.172, 0.146, 9.065], [2.199, 6.868, 11.589], [8.072, 4.102, 11.665], [6.687, 7.677, 14.615], [0.662, 6.909, 12.027], [9.683, 7.363, 11.554], [7.96, 9.428, 8.303], [1.449, 1.27, 11.443], [7.42, 10.305, 10.732], [6.523, 4.466, 5.811], [3.907, 4.44, 5.674], [3.986, 0.092, 5.92], [7.981, 9.051, 9.873], [1.427, 7.761, 5.845], [8.323, 10.082, 6.876], [3.575, 4.082, 14.238], [3.013, 5.527, 12.084], [5.176, 6.732, 5.912], [1.083, 5.178, 8.498], [6.45, 5.825, 8.029], [5.37, 0.556, 8.059], [7.142, 3.638, 20.2], [0.612, 0.771, 19.051], [7.522, 4.325, 23.084], [9.41, 0.206, 21.366], [5.554, 8.793, 15.661], [5.449, 7.518, 20.281], [7.522, 8.106, 24.463], [0.527, 6.859, 22.882], [4.022, 4.33, 23.094], [5.772, 5.441, 23.367], [4.02, 8.109, 24.469], [2.306, 8.778, 17.877], [5.772, 0.197, 23.376], [0.522, 4.33, 23.093], [9.272, 1.56, 24.856], [5.623, 10.301, 21.386], [2.271, 1.565, 24.863], [4.022, 2.861, 24.487], [5.772, 1.562, 24.854], [7.385, 7.071, 20.609], [7.552, 0.506, 20.769], [2.13, 0.637, 21.264], [2.272, 9.257, 24.9], [2.272, 4.009, 24.906], [3.78, 10.072, 19.704], [7.388, 9.438, 16.315], [9.268, 4.005, 24.905], [0.525, 9.584, 23.084], [4.014, 1.612, 22.9], [2.215, 8.226, 20.898], [2.27, 6.814, 24.847], [1.298, 6.129, 18.786], [7.52, 1.607, 22.898], [6.059, 2.009, 20.449], [7.666, 9.202, 19.937], [6.388, 5.294, 21.076], [3.571, 2.883, 19.79], [2.657, 6.94, 17.317], [2.271, 3.271, 17.32], [4.01, 6.86, 22.883], [8.359, 8.759, 14.408], [0.524, 8.107, 24.468], [5.774, 9.253, 24.895], [2.272, 0.203, 23.381], [7.522, 9.58, 23.077], [3.781, 5.566, 18.41], [9.581, 4.89, 14.643], [4.02, 9.584, 23.084], [0.6, 6.829, 20.608], [0.522, 2.86, 24.488], [1.653, 9.648, 19.461], [9.273, 6.81, 24.835], [0.211, 1.785, 20.68], [9.272, 5.441, 23.367], [2.272, 5.447, 23.372], [4.176, 8.622, 21.087], [4.663, 7.564, 16.893], [5.775, 4.007, 24.906], [4.975, 4.704, 15.829], [10.456, 8.419, 19.518], [5.77, 6.813, 24.834], [0.524, 1.612, 22.901], [7.522, 2.858, 24.484], [2.189, 5.534, 21.253], [9.25, 6.069, 21.09], [9.271, 9.25, 24.893], [9.502, 7.669, 16.099], [4.076, 1.312, 20.729], [9.273, 0.197, 23.376], [3.362, 1.256, 16.995], [7.52, 6.853, 22.88], [2.436, 4.512, 19.583], [5.857, 5.724, 17.663], [10.18, 2.11, 16.574], [5.029, 6.086, 9.929], [9.303, 6.074, 10.683], [2.956, 5.66, 15.633], [6.765, 3.95, 18.414], [0.155, 8.075, 15.561], [2.817, 2.257, 17.162], [4.304, 9.132, 14.202], [1.22, 7.488, 15.831], [8.732, 0.745, 17.759], [6.536, 1.71, 15.219], [8.682, 5.092, 15.332], [7.639, 6.823, 18.661], [7.772, 5.291, 16.028], [0.769, 3.508, 20.012], [8.68, 2.304, 20.265], [5.625, 0.989, 15.279], [3.865, 4.866, 15.279], [8.645, 8.643, 18.023], [0.016, 9.054, 14.755], [9.484, 1.433, 17.188], [7.94, 10.43, 13.372]]}, "structure_after_r2SCAN": {"cell_angstrom": [10.5, 10.5, 30.0], "elements": "O O Si Si Si Si O Si O O O Si O O O O O O O O Si Si Si Si O O O O O O O Si O O O O O O Si O Si O O O Si Si Si Si O O Si Si Si O O O Si O O O O O O Si Si Si O O O O O O Hf O O O Hf O Hf O O Hf Hf O Hf O O O O Hf O Hf Hf O O O O O O O O O O O O O O O O Hf O O Hf Hf O Hf O O O O Hf Hf Hf O Hf Hf Hf Hf O O O O O O Hf O O O O Hf Hf O O Hf Dy O O O O O C C O O O C C O O O O O C Dy O C O", "tags": "01000011111001110101001001000010001001101101101111101111101100010011000011211122222122212221112211222121211111121222211212121221121122211211212111111111111111111111111", "positions_angstrom": [[1.488, 1.186, 6.893], [3.721, 1.335, 10.031], [5.208, 3.607, 6.237], [2.001, 6.512, 8.458], [0.108, 1.765, 7.588], [2.524, 10.424, 6.667], [0.038, 3.562, 11.06], [7.839, 0.745, 11.896], [3.384, 2.71, 12.256], [3.679, -0.019, 12.17], [6.703, 1.927, 12.007], [10.142, 4.735, 7.887], [2.964, 9.984, 8.186], [9.419, 8.596, 10.503], [4.706, 9.126, 9.656], [7.473, 2.658, 14.981], [0.076, 7.246, 5.094], [8.854, 7.653, 12.918], [6.92, 10.474, 6.106], [5.216, 8.065, 11.843], [5.449, 0.636, 6.44], [6.545, 5.991, 6.379], [3.83, 4.209, 12.645], [3.738, 6.014, 6.102], [5.057, 3.62, 7.854], [6.211, 3.639, 9.99], [7.717, 6.801, 5.623], [5.443, 2.107, 5.76], [2.614, 6.814, 5.269], [1.752, 9.341, 5.735], [2.292, 7.018, 9.961], [5.653, 4.68, 8.917], [9.348, 0.839, 7.078], [1.266, 7.563, 7.462], [6.981, 7.769, 9.98], [9.539, 5.99, 7.067], [3.376, 6.123, 7.687], [2.808, 8.032, 12.437], [9.248, 4.485, 10.655], [9.103, 8.836, 6.208], [4.102, 8.964, 12.633], [0.172, 1.666, 9.2], [10.342, 3.314, 7.107], [9.306, 1.32, 11.502], [6.578, 3.479, 11.554], [9.23, 7.217, 6.023], [3.046, 1.305, 11.524], [5.386, 7.7, 10.245], [5.438, 4.271, 12.392], [9.07, 4.284, 9.049], [0.116, 1.947, 10.796], [4.172, 0.146, 9.065], [2.212, 6.806, 11.588], [8.061, 4.073, 11.678], [6.941, 7.87, 15.102], [0.675, 6.958, 12.008], [9.68, 7.371, 11.573], [7.96, 9.428, 8.303], [1.434, 1.268, 11.437], [7.376, 10.284, 10.693], [6.523, 4.466, 5.811], [3.907, 4.44, 5.674], [3.986, 0.092, 5.92], [7.97, 9.03, 9.856], [1.427, 7.761, 5.845], [8.323, 10.082, 6.876], [3.636, 4.338, 14.274], [2.933, 5.376, 11.962], [5.176, 6.732, 5.912], [1.083, 5.178, 8.498], [6.45, 5.825, 8.029], [5.37, 0.556, 8.059], [7.476, 4.439, 19.974], [0.818, 1.446, 18.723], [7.845, 5.105, 22.745], [9.703, 0.974, 21.022], [5.834, 9.385, 15.624], [5.744, 8.287, 19.995], [7.846, 8.886, 24.124], [0.851, 7.639, 22.543], [4.346, 5.111, 22.755], [6.096, 6.222, 23.028], [4.344, 8.889, 24.13], [2.487, 9.427, 17.476], [6.096, 0.978, 23.037], [0.846, 5.11, 22.754], [9.595, 2.34, 24.517], [5.945, 11.067, 21.027], [2.595, 2.345, 24.524], [4.345, 3.641, 24.148], [6.096, 2.342, 24.514], [7.659, 7.814, 20.307], [7.868, 1.266, 20.383], [2.453, 1.394, 20.916], [2.596, 10.037, 24.561], [2.596, 4.79, 24.568], [4.075, 10.805, 19.327], [7.762, 10.045, 16.1], [9.592, 4.785, 24.566], [0.848, 10.364, 22.744], [4.338, 2.392, 22.561], [2.531, 8.96, 20.528], [2.594, 7.595, 24.508], [1.672, 6.816, 18.469], [7.844, 2.387, 22.559], [6.378, 2.812, 20.176], [8.0, 9.852, 19.723], [6.613, 6.061, 20.834], [3.882, 3.533, 19.313], [2.997, 7.568, 17.016], [2.18, 4.075, 17.009], [4.334, 7.64, 22.544], [8.557, 8.93, 14.386], [0.848, 8.887, 24.129], [6.098, 10.033, 24.556], [2.596, 0.983, 23.042], [7.846, 10.36, 22.738], [4.158, 6.155, 17.995], [10.106, 4.995, 14.313], [4.344, 10.364, 22.745], [0.934, 7.526, 20.291], [0.846, 3.64, 24.149], [1.96, 10.357, 19.067], [9.597, 7.59, 24.496], [0.554, 2.523, 20.358], [9.596, 6.221, 23.028], [2.595, 6.227, 23.033], [4.475, 9.385, 20.77], [4.956, 8.356, 16.964], [6.099, 4.787, 24.567], [5.331, 5.049, 15.519], [10.779, 9.106, 19.226], [6.094, 7.593, 24.495], [0.847, 2.392, 22.562], [7.846, 3.638, 24.145], [2.551, 6.266, 20.92], [9.562, 6.769, 20.774], [9.594, 10.03, 24.554], [9.868, 8.07, 16.029], [4.397, 2.046, 20.355], [9.597, 0.977, 23.038], [3.012, 1.958, 16.549], [7.844, 7.634, 22.541], [2.818, 5.221, 19.25], [6.282, 6.399, 17.109], [9.603, 3.146, 16.984], [5.022, 6.062, 9.909], [9.272, 6.062, 10.758], [3.476, 6.298, 15.318], [7.143, 4.744, 18.177], [0.437, 8.46, 15.332], [2.6, 3.01, 16.787], [4.584, 9.21, 14.144], [1.548, 7.924, 15.496], [8.35, 1.511, 18.046], [6.58, 1.947, 15.113], [9.19, 5.24, 14.974], [7.935, 7.525, 18.361], [8.275, 5.469, 15.653], [1.155, 4.228, 19.716], [9.04, 3.151, 20.02], [5.648, 1.249, 15.263], [4.191, 5.283, 15.073], [8.999, 9.294, 17.824], [0.172, 9.367, 14.462], [9.001, 2.361, 17.552], [7.885, 10.459, 13.308]]}, "notes_on_the_results": {"known_limit": "Where our DFT code holds a lanthanide's 4f shell in the core, it uses pslibrary's PAW files with an added f projector. That projector was set by agreement with VASP, so a repeat in VASP isn't wholly independent. "}, "run_times": ["melt and quench of 2 cells with the learned potential PET-MAD, 64 runs (167 atoms): 2,157 to 5,094 s each on 4 vCPUs (AMD EPYC, Intel Xeon).", "r²SCAN relaxation in our DFT code, 122 runs (167 atoms): 182 to 1,385 s each on 16 vCPUs (AMD EPYC, Intel Xeon).", "HSE06 single point in our DFT code, 4 runs (167 atoms): 470 to 719 s each on 16 vCPUs (AMD EPYC).", "r²SCAN relaxation in our DFT code (167 atoms): 643 s on 16 vCPUs (AMD EPYC)."]}